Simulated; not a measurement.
{"formula": "ZrOS", "space_group": "P2_13", "property": "lattice thermal conductivity", "of": {"temperature_K": 300}, "method": {"name": "the phonons' Boltzmann equation with three-phonon, four-phonon and isotope scattering, and wave-like tunnelling between branches, on forces from r²SCAN", "program": "The DFT code, phono3py 4.13 and FourPhonon 1.3, with our own scripts for the force constants", "known_error": "In our test of r²SCAN near 300 K on 44 crystals that are bonded in three dimensions, it lay typically 13% above single crystals' measured values and 50% above polycrystals', and one in ten was off by a factor of 2."}, "notes": ["The conductivity is a mean over directions, for the perfect lattice as it is at 0 K, whether or not that survives to this temperature.", "The force constants were fitted to the forces in 90 randomly displaced supercells, with Born charges found by perturbation theory with r²SCAN.", "The strongest bonds set the cubic forces' share, which says little of a loosely held atom.", "The carriers' medians are weighted by the heat that each mode carries, and that of the free path needn't be the product of the other two. These medians follow whichever modes still carry the heat, so more scattering can raise them.", "Branches are counted from the lowest at each wavevector.", "The phonons' mesh has 729 wavevectors, and a listed mode's share of the heat is that of all its equivalent wavevectors together. The modes nearest Γ also stand for the longer waves that the mesh misses, so their shares, and those of the lowest frequencies, depend on the mesh.", "Tunnelling between branches is in the conductivity, and is left out of the shares of the heat and of the medians.", "The grains' walls are taken to scatter every phonon.", "Wavevectors q are in the reciprocal axes of the conventional cell.", "The remaining notes are on the crystal's structure and ground state.", "The gap in r²SCAN is typically 20 to 30% too narrow, by our tests."], "values": {"conductivity_W_per_m_K": 9.1, "isotopically_pure_conductivity_W_per_m_K": 9.4, "conductivity_in_100_nm_grains_W_per_m_K": 6.0, "frequency_below_which_heat_is_carried_in_100_nm_grains_cm-1": {"50%": 95, "90%": 223}, "percent_of_heat_by_the_lowest_three_branches_in_100_nm_grains": 62, "lattice_thermal_diffusivity_mm2_per_s": 4.2, "isochoric_heat_capacity_MJ_per_m3_K": 2.19, "heat_carriers": {"median_free_path_nm": 36, "median_speed_km_per_s": 3.1, "median_lifetime_ps": 12, "percent_of_heat_capacity_that_carries_half_the_heat": 1.6}, "frequency_below_which_heat_is_carried_cm-1": {"50%": 80, "90%": 198}, "percent_of_heat_by_frequency_cm-1": {"0 to 50": 25, "50 to 100": 39, "100 to 150": 14, "150 to 200": 12, "200 to 250": 5, "250 to 300": 3, "over 300": 2}, "percent_of_heat_by_branch": {"1": 26, "2": 23, "3": 25, "4": 4, "5": 2, "6": 2, "7 to 36": 20}, "modes_that_carry_the_most_heat": [{"branch": 3, "at": "q = (1/9, 0, 0)", "equivalent_wavevectors": 6, "frequency_cm-1": 42, "speed_km_per_s": 6.4, "lifetime_ps": 46, "percent_of_heat": 7.0}, {"branch": 3, "at": "q = (1/9, 1/9, 0)", "equivalent_wavevectors": 12, "frequency_cm-1": 60, "speed_km_per_s": 6.3, "lifetime_ps": 20, "percent_of_heat": 5.0}, {"branch": 1, "at": "q = (1/9, 1/9, 0)", "equivalent_wavevectors": 12, "frequency_cm-1": 30, "speed_km_per_s": 3.2, "lifetime_ps": 62, "percent_of_heat": 4.2}, {"branch": 2, "at": "q = (1/9, 0, 0)", "equivalent_wavevectors": 6, "frequency_cm-1": 23, "speed_km_per_s": 3.5, "lifetime_ps": 66, "percent_of_heat": 3.1}, {"branch": 1, "at": "q = (1/9, 0, 0)", "equivalent_wavevectors": 6, "frequency_cm-1": 22, "speed_km_per_s": 3.4, "lifetime_ps": 64, "percent_of_heat": 2.8}, {"branch": 3, "at": "q = (2/9, 1/9, 1/9)", "equivalent_wavevectors": 24, "frequency_cm-1": 100, "speed_km_per_s": 5.3, "lifetime_ps": 9.1, "percent_of_heat": 2.4}, {"branch": 3, "at": "q = (1/9, 1/9, 1/9)", "equivalent_wavevectors": 8, "frequency_cm-1": 74, "speed_km_per_s": 6.3, "lifetime_ps": 15, "percent_of_heat": 2.2}, {"branch": 2, "at": "q = (1/9, 1/9, 0)", "equivalent_wavevectors": 12, "frequency_cm-1": 32, "speed_km_per_s": 3.5, "lifetime_ps": 26, "percent_of_heat": 2.1}], "heat_capacity_weighted_anharmonic_linewidth_percent_of_frequency": 0.76, "cubic_forces_at_classical_thermal_displacements_percent_of_harmonic": 13, "four_phonon_percent_of_heat_carrying_phonons_scattering": 3, "tunnelling_percent_of_conductivity": 2}, "structure": {"cell": {"a": 5.723}, "sites": [["Zr", "4a", 0.3213, 0.3213, 0.3213], ["O", "4a", 0.905, 0.905, 0.905], ["S", "4a", 0.5821, 0.5821, 0.5821]], "relaxed_in": "r²SCAN", "starting_structure": "a measured one from the Crystallography Open Database"}, "ground_state": {"method": "r²SCAN", "program": "dft", "energy_above_hull_meV_per_atom": 0, "magnetic_order": "none"}, "notes_on_the_results": {"notes": ["The conductivity would be 3% higher without four-phonon scattering, and 1% higher in the relaxation-time approximation.", "Our own correction for the longest sound waves, which phono3py's mesh samples poorly, gives 11% of the conductivity.", "By the fitted force constants, the lowest optical mode at Γ is 142 cm⁻¹, with 92% of its kinetic energy on Zr; and the lowest mode of the waves that double the cell, at X, is 90 cm⁻¹, moving the atoms mostly across the wavevector, with 74% of its kinetic energy on Zr and 17% on S.", "A separate calculation of its harmonic spectrum, by frozen waves, found no imaginary mode at its own wavevectors.", "The remaining notes are on the crystal's structure and ground state.", "An estimate puts this formula's other structure higher. It rests on a stored DFT result in the DFT code's r²SCAN+rVV10, shifted by a fit to the scale of the DFT code's r²SCAN. Only the shift depends on a structure that a learned potential relaxed."]}, "run_times": {"this_property": ["Drawing of randomly displaced supercells: 2 s on 4 vCPUs (AMD EPYC).", "r²SCAN single point, 48 runs: from 12 s (36 atoms, 6 k-points) to 30 s (48 atoms, 6 k-points) on 4 vCPUs (AMD EPYC), summing to 16 min.", "r²SCAN single point, 46 runs: from 8 s (60 atoms, 6 k-points) to 21 s (60 atoms, 9 k-points) on 16 vCPUs (AMD EPYC), summing to 8.7 min.", "r²SCAN DFPT permittivity and Born charges with their ground state (12 atoms, 54 k-points, further k-points of its own for the field's response): 19 s on 4 vCPUs (AMD EPYC).", "phono3py and FourPhonon, phonon Boltzmann transport with three-phonon scattering and randomly sampled four-phonon processes, after a fit of force constants to given forces (12 atoms, 729 three-phonon q-points): 95 s on 16 vCPUs (Intel Xeon).", "Together these used 3.8 vCPU-hours."]}}